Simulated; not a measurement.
{"formula": "La4CS3", "space_group": "P2/c", "property": "Bader charges", "method": {"name": "r²SCAN, with Bader's analysis of the density", "program": "our DFT code", "known_error": "In our tests on over 100 crystals, our DFT code's and VASP's mean charges of an element differed by 0.01 e in the median, and by about 0.3 e at most, in perchlorates, where our DFT code's match a calculation with all the electrons."}, "notes": ["Sites are numbered by element in the order of the structure's list, and are given only where an element's atoms differ by 0.05 e or more.", "A Bader charge is not an oxidation state: in a salt it's usually smaller, and in an alloy it also counts how the atoms share the space.", "Our own script averages the atoms' charges, and gives any maximum of the density on a bond between two like atoms of a non-metal or metalloid to those atoms.", "Electrons between the atoms, as in an electride, count as an atom's unless the density has a maximum there."], "structure": {"cell": {"a": 7.181, "b": 8.259, "c": 7.063, "beta": 109.5}, "sites": [["La", "4g", 0.2234, 0.1112, 0.0032], ["La", "4g", 0.2348, 0.3554, 0.4808], ["C", "2e", 0, 0.1322, 0.25], ["S", "2e", 0, 0.6246, 0.25], ["S", "2f", 0.5, 0.3759, 0.25], ["S", "2f", 0.5, 0.8742, 0.25]], "relaxed_in": "r²SCAN", "starting_structure": "a calculated one from the Alexandria database"}, "values": {"mean_charges_e": {"La": 1.64, "C": -2.11, "S": -1.48}, "charges_of_unlike_sites_e": {"La1": 1.61, "La2": 1.67}, "mean_basin_volumes_Å3": {"La": 22.3, "C": 22.2, "S": 28.6}}, "ground_state": {"method": "r²SCAN", "program": "our DFT code", "energy_above_hull_meV_per_atom": 4, "magnetic_order": "none"}, "run_times": {"this_property": ["Our DFT code, r²SCAN single point with Bader charges (16 atoms, 210 k-points): 14 s on 16 vCPUs (AMD EPYC)."]}}